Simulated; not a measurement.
{"formula": "RbK3Zn4Br12", "space_group": "R32", "property": "electric field gradients and quadrupole couplings", "method": {"name": "r²SCAN+rVV10", "program": "dft", "known_error": "In our tests on 74 crystals, 83 quadrupole couplings of various elements lay typically 10% from the measured ones, and within 25% four times in five, though small ones can be far off."}, "notes": ["The gradients are for atoms at rest. Vzz is the tensor's principal value of largest size. A coupling is the size of eQVzz/h, for the isotope's tabulated quadrupole moment Q (Stone, IAEA, INDC(NDS)-0833, 2021). A site's number counts its element's sites in the structure's order.", "The remaining notes are on the crystal's structure and ground state.", "The gap of a halide in r²SCAN+rVV10 is typically 25 to 35% too narrow, by our tests."], "caution": "Some of these results are doubtful; see the notes after them.", "structure": {"cell": {"a": 15.412, "c": 11.812}, "sites": [["Rb", "3a", 0, 0, 0], ["K", "9d", 0.5353, 0, 0], ["Zn", "3b", 0, 0, 0.5], ["Zn", "9e", 0.4584, 0, 0.5], ["Br", "9e", 0.6085, 0, 0.5], ["Br", "9e", 0.8503, 0, 0.5], ["Br", "18f", 0.0222, 0.2019, 0.1644]], "relaxed_in": "r²SCAN+rVV10", "starting_structure": "a calculated one from the Alexandria database"}, "values": {"sites": {"Rb": {"Vzz_1e21_V_per_m2": 0.129, "asymmetry": 0.0, "isotope": "87Rb", "quadrupole_coupling_size_MHz": 0.415, "highest_NQR_line_MHz": 0.208}, "K": {"Vzz_1e21_V_per_m2": 0.33, "asymmetry": 0.8, "isotope": "39K", "quadrupole_coupling_size_MHz": 0.482, "highest_NQR_line_MHz": 0.265}, "Zn1": {"Vzz_1e21_V_per_m2": 14.3, "asymmetry": 0.0, "isotope": "67Zn", "quadrupole_coupling_size_MHz": 42.3, "highest_NQR_line_MHz": 12.7}, "Zn2": {"Vzz_1e21_V_per_m2": 14.0, "asymmetry": 0.02, "isotope": "67Zn", "quadrupole_coupling_size_MHz": 41.2, "highest_NQR_line_MHz": 12.4}, "Br1": {"Vzz_1e21_V_per_m2": 27.4, "asymmetry": 0.2, "Vzz_axis": "at right angles to c (towards a neighbouring Zn)", "isotope": "79Br", "quadrupole_coupling_size_MHz": 205, "highest_NQR_line_MHz": 103}, "Br2": {"Vzz_1e21_V_per_m2": 27.1, "asymmetry": 0.24, "Vzz_axis": "at right angles to c (towards a neighbouring Zn)", "isotope": "79Br", "quadrupole_coupling_size_MHz": 202, "highest_NQR_line_MHz": 102}, "Br3": {"Vzz_1e21_V_per_m2": 27.7, "asymmetry": 0.14, "Vzz_axis": "at right angles to c (towards a neighbouring Zn)", "isotope": "79Br", "quadrupole_coupling_size_MHz": 206, "highest_NQR_line_MHz": 104}}}, "ground_state": {"method": "r²SCAN+rVV10", "program": "dft", "energy_above_hull_meV_per_atom": 126, "magnetic_order": "none"}, "notes_on_the_results": {"notes": ["By Löwdin's projections, Br1's p orbital along the axis of Vzz holds 1.75 electrons, and the two across it 1.96 each on average; Br2's p orbital along the axis of Vzz holds 1.75 electrons, and the two across it 1.97 each on average; Br3's p orbital along the axis of Vzz holds 1.75 electrons, and the two across it 1.96 each on average. These counts move charge from anions to cations, so they compare only between sites with like neighbours, and to about 0.03 electron. In our tests such counts followed large changes of a gradient, but not always those of about 10%.", "Where the asymmetry is near 1, Vzz's sign and axis say little."]}, "run_times": {"this_property": ["r²SCAN+rVV10 single point with electric field gradients (20 atoms, 4×4×4 k-mesh): 15 s on 16 vCPUs (Intel Xeon).", "r²SCAN+rVV10 single point (20 atoms, 4×4×4 k-mesh): 36 s on 16 vCPUs (Intel Xeon).", "Together these used 14 vCPU-minutes."]}}